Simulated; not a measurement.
{"formula": "KLi3Pa4O12", "space_group": "Im-3", "property": "refractive index and optical absorption", "method": {"name": "r²SCAN by independent particles, moved to HSE06's gap, without excitons, local fields, phonons or spin–orbit coupling", "program": "dft", "known_error": "In our tests on 54 crystals with direct gaps over 1.2 eV, it missed the refractive index measured below the gap by 3% on average, while Abbe numbers were about a quarter too high, and absorption near the edge was often only half the measured."}, "notes": ["If p, d or f levels of Pa form a band edge, spin–orbit coupling mixes them, which can brighten a weak or forbidden transition, though not one that parity forbids. r²SCAN misplaces the f levels of Pa, so the transitions from or to them are unreliable.", "The onsets share the error of HSE06's gap. In our three tests on gaps that end in an empty f level, HSE06 without spin–orbit coupling lay 0 to 1.1 eV above the measured optical gap.", "The remaining notes are on the crystal's structure and ground state.", "Few compounds of Pa have been made, so a missing competing phase is likelier than usual.", "Where empty 5f levels set the gap, that in r²SCAN can be far narrower than a hybrid functional's, and we haven't tested it against measurement.", "With spin–orbit coupling a gap in r²SCAN is usually too narrow, so it needn't be nearer the real one than the gap without."], "caution": "Some of these results are doubtful; see the notes after them.", "structure": {"cell": {"a": 8.201}, "sites": [["K", "2a", 0, 0, 0], ["Li", "6b", 0, 0.5, 0.5], ["Pa", "8c", 0.25, 0.25, 0.25], ["O", "24g", 0, 0.1788, 0.3074]], "relaxed_in": "r²SCAN", "starting_structure": "a calculated one from the Alexandria database"}, "values": {"refractive_index_at_long_wavelengths": 1.98, "electronic_permittivity": 3.91, "refractive_index_at_589_nm": 2.02, "abbe_number": 37, "onset_of_direct_absorption_at_1_per_μm_eV": 5.39, "onset_above_band_gap_eV": 0.28, "onset_of_direct_absorption_at_10_per_μm_eV": 5.75, "direct_absorption_at_589_nm_per_μm": 0, "efficiency_of_an_ideal_solar_cell_0.5_μm_thick_by_direct_absorption_percent": 0.0}, "ground_state": {"method": "r²SCAN", "program": "dft", "energy_above_hull_meV_per_atom": 74, "magnetic_order": "none"}, "notes_on_the_results": {"notes": ["Every transition is moved up by 1.56 eV, which makes the least direct gap 5.11 eV, as in HSE06. That is also its band gap.", "The transition across r²SCAN's least direct gap, at H, is forbidden or nearly so: its Kane energy 2|p|²/m is under 0.01 eV. The first transition at that point whose mean Kane energy is 1 eV or more lies 1.15 eV higher.", "Up to 12 eV, the mean ε₂, smoothed by 0.1 eV, has peaks of 4.1 at 6.5 eV, 5.4 at 8.5 eV and 5.1 at 9.2 eV.", "Spin–orbit coupling, which is left out, narrows the least direct gap by 0.50 eV, and may move the onsets by as much."]}, "run_times": {"this_property": ["HSE06 single point with band energies (20 atoms, 3×3×3 k-mesh, bands at 3 k-points): 64 s on 16 vCPUs (Intel Xeon).", "r²SCAN single point with independent-particle optics (20 atoms, 4×4×4 k-mesh, 179 bands, k·p interpolation between the k-points): 35 s on 4 vCPUs (AMD EPYC).", "r²SCAN single point with independent-particle optics (20 atoms, 4×4×4 k-mesh, 1 k-point for the optics, 83 empty bands): 10 s on 4 vCPUs (AMD EPYC).", "Together these used 20 vCPU-minutes."]}}